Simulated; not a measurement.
{"formula": "Zr3RhGa3", "space_group": "Cmcm", "property": "electric field gradients and quadrupole couplings", "method": {"name": "r²SCAN", "program": "dft", "known_error": "In our tests on 74 crystals, 83 quadrupole couplings of various elements lay typically 10% from the measured ones, and within 25% four times in five, though small ones can be far off."}, "notes": ["The gradients are for atoms at rest. Vzz is the tensor's principal value of largest size. A coupling is the size of eQVzz/h, for the isotope's tabulated quadrupole moment Q (Stone, IAEA, INDC(NDS)-0833, 2021). A site's number counts its element's sites in the structure's order."], "caution": "Some of these results are doubtful; see the notes after them.", "values": {"sites": {"Zr1": {"Vzz_1e21_V_per_m2": 1.54, "asymmetry": 0.49, "isotope": "91Zr", "quadrupole_coupling_size_MHz": 6.56, "highest_NQR_line_MHz": 1.88}, "Zr2": {"Vzz_1e21_V_per_m2": 2.9, "asymmetry": 0.39, "isotope": "91Zr", "quadrupole_coupling_size_MHz": 12.4, "highest_NQR_line_MHz": 3.6}, "Rh": {"Vzz_1e21_V_per_m2": 4.43, "asymmetry": 0.77}, "Ga1": {"Vzz_1e21_V_per_m2": -2.87, "asymmetry": 0.74, "Vzz_axis": "along b (towards a neighbouring Zr)", "isotope": "69Ga", "quadrupole_coupling_size_MHz": 11.9, "highest_NQR_line_MHz": 6.45}, "Ga2": {"Vzz_1e21_V_per_m2": -3.3, "asymmetry": 0.42, "Vzz_axis": "at 84° to its shortest bond (to Rh)", "isotope": "69Ga", "quadrupole_coupling_size_MHz": 13.6, "highest_NQR_line_MHz": 7.01}}}, "structure": {"cell": {"a": 3.672, "b": 10.276, "c": 13.457}, "sites": [["Zr", "4c", 0, 0.0052, 0.25], ["Zr", "8f", 0, 0.3097, 0.096], ["Rh", "4a", 0, 0, 0], ["Ga", "4c", 0, 0.7381, 0.25], ["Ga", "8f", 0, 0.4085, 0.6026]], "relaxed_in": "r²SCAN", "starting_structure": "a calculated one from the Alexandria database"}, "ground_state": {"method": "r²SCAN", "program": "dft", "energy_above_hull_meV_per_atom": 70, "magnetic_order": "none"}, "notes_on_the_results": {"notes": ["By Löwdin's projections, Ga1's p orbital along the axis of Vzz holds 0.88 electrons, and the two across it 0.83 each on average; Ga2's p orbital along the axis of Vzz holds 0.95 electrons, and the two across it 0.80 each on average. These counts move charge from anions to cations, so they compare only between sites with like neighbours, and to about 0.03 electron. In our tests an imbalance of under 0.2 electron followed the gradient poorly.", "At Zr1, Zr2 and Rh, a coarser mesh of k-points may change the gradient by up to a quarter, or by 0.04 × 10²¹ V/m² where it is small."]}, "run_times": {"this_property": ["r²SCAN single point with electric field gradients, 2 runs (14 atoms): 21 s (450 k-points) and 49 s (864 k-points) on 16 vCPUs (Intel Xeon).", "r²SCAN single point (14 atoms, 384 k-points): 31 s on 16 vCPUs (Intel Xeon).", "Together these used 27 vCPU-minutes."]}}